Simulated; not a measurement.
{"formula": "MgZn", "space_group": "Pmma", "property": "optical response and colour of a metal", "method": {"name": "r²SCAN", "program": "dft", "known_error": "In our tests on 21 metals, its reflectance near 633 nm missed the measured one by 4 percentage points in the median, but by 19 to 28 in copper, TiN and AuAl₂, and in an earlier test by 38 in VN."}, "notes": ["The spectrum is that of independent particles, without local fields or spin–orbit coupling. The free electrons' damping isn't calculated, but taken as 0.1 eV. The transitions between bands are smeared by 0.1 eV, and their lifetimes, which would smooth peaks and dips, are left out.", "A reflectance is a flat surface's at normal incidence, and the colour is that of its mirror reflection in daylight. They and ε are means over polarisations. The film is free-standing and has that mean ε, and the sunlight is AM1.5G. The sphere is far smaller than the wavelength, and a value for a range is a mean over photon energy. The dip is the lowest clear local minimum from 390 to 750 nm, and its place is only rough.", "The lowest plasmon is taken as the first energy at which ε₁ rises through zero with an ε₂ under 2, or under 5 if that zero is sharp. The strongest peak of energy loss can lie far higher. Over 8 eV ε₁ often grazes zero, so the plasmon can be many eV wide, and another zero could have counted. Its energy hasn't been tested against measurement."], "structure": {"cell": {"a": 4.586, "b": 3.073, "c": 4.908}, "sites": [["Mg", "2e", 0.25, 0, 0.195], ["Zn", "2f", 0.25, 0.5, 0.6755]], "relaxed_in": "r²SCAN", "starting_structure": "a calculated one from the Materials Project"}, "values": {"unscreened_plasma_energy_of_free_electrons_eV": 7.52, "least_unscreened_plasma_energy_over_polarisations_eV": 6.78, "polarisation_of_plasmon_and_onset": "along b", "lowest_plasmon_eV": 12.11, "interband_onset_eV": null, "reflectance_percent": {"450 nm": 84, "550 nm": 79, "633 nm": 84, "650 nm": 85}, "permittivity_at_633_nm": {"ε1": -32, "ε2": 21}, "dip_in_reflectance": {"wavelength_nm": 520, "reflectance_percent": 79}, "interband_ε2": {"0.5 eV": 36, "0.75 eV": 45, "1 eV": 87, "1.25 eV": 67, "1.5 eV": 54, "2 eV": 19, "3 eV": 7.6, "5 eV": 1.3}, "plasmonic_quality_−ε1/ε2_at_633_nm": 1.5, "colour_CIELAB": {"L*": 92, "a*": 3, "b*": -2, "C*": 4}, "sunlight_absorbed_by_an_opaque_piece_percent": 18, "daylight_through_a_10_nm_film_percent": 15, "width_of_hyperbolic_range_eV": 0.0, "absorption_of_a_small_sphere_in_water_um2_per_um3": {"400 to 700 nm": 6.5, "700 to 1350 nm": 1.5}, "mean_interband_ε2_from_800_to_2500_nm": 61}, "ground_state": {"method": "r²SCAN", "program": "dft", "energy_above_hull_meV_per_atom": 46, "magnetic_order": "none"}, "notes_on_the_results": {"notes": ["The free electrons' plasma energy is 7.52 eV (7.6 along a, 8.1 along b and 6.8 along c). The plasmon is given for light polarised along b, where the crystal conducts best. With the transitions between bands, the lowest plasmon lies at 12.11 eV, where that polarisation's ε₁ rises through zero and ε₂, with the free electrons' part, is 0.38.", "Up to 8 eV, the mean ε₂ of the transitions between bands has a local peak of 89 at 1.1 eV. For light polarised along b, the ε₂ of the transitions between bands is already over 1 at 0.3 eV, the lowest energy that is looked at, so no onset is given. A clear window, in which it stays under 1 just above the plasmon, is looked for only where the plasmon lies under 5 eV.", "At 633 nm, depending on the polarisation, it reflects 80% along a, 89% along b and 83% along c, a contrast of 9 points.", "The absorption of a small sphere of it in water has no strong, clear peak between 0.5 and 5 eV, but rises to 110 μm² per μm³ by 5 eV. The sphere's plasmon needs ε₁ near −3.5 and a small ε₂.", "From 1.00 eV to 1.36 eV, ε₁ is negative for one polarisation and positive for another. But to count as hyperbolic it has to be larger in size than ε₂ in both, and no such range is 0.05 eV wide. Within that stretch it comes nearest at 1.24 eV, where ε is −43 + 75i along a, −89 + 65i along b and 14 + 70i along c.", "The remaining notes are on the crystal's structure and ground state.", "Another structure of this formula, one built by analogy with a form of MgCo, in space group Fd-3m, lies 43 meV per atom below the crystal."]}, "run_times": {"this_property": ["r²SCAN single point with independent-particle optics (4 atoms, 840 k-points, 420-point k-mesh for the optics, 46 bands, k·p interpolation between the k-points): 79 s on 4 vCPUs (Intel Xeon)."]}}